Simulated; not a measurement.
{"material": "A free film of body-centred tetragonal (P4₂/mnm) AlN with (100) faces, 6 layers of cations thick, in a 2×1 cell, at its crystal's own lattice, with 2 × (H2O taken up) on each face of the cell", "series": ["A free film of a compound in the phase body-centred tetragonal (P4₂/mnm) with (100) faces, 6 layers of cations thick, in a 2×1 cell, at its crystal's own lattice, with 2 × (H2O taken up) on each face of the cell. What changes is the compound.", "A free film of body-centred tetragonal (P4₂/mnm) AlN with (100) faces, 6 layers of cations thick, in a 2×1 cell, at its crystal's own lattice, with n × (H2O taken up) on each face of the cell. What changes is the number n.", "A free film of body-centred tetragonal (P4₂/mnm) AlN with (100) faces, 6 layers of cations thick, in a 2×1 cell, at its crystal's own lattice, with both faces ended alike. What changes is the ending."], "method": "Plane-wave PAW DFT in VASP 6.6.1, with static nuclei and a 600 eV cutoff, on a neutral periodic film of Al24N24H8O4 with 14 Å of vacuum and a dipole correction. It was cut from the crystal's r²SCAN+rVV10 structure (indexed on a cell of 5.274, 5.274 and 3.097 Å at 90.0°, 90.0° and 90.0°), with a face of 6.194 × 5.274 Å at 90.0°. Energies are on a 2×2 k-mesh that is shifted off Γ. Levels are on a 2×4 one with Γ, which can miss a band's edge, and so are HSE06's energies, as differences from r²SCAN+rVV10's. One-shot HSE06 is HSE06's energy and levels on r²SCAN+rVV10's orbitals, without self-consistency. There is no vibrational energy, substrate or electrode. The learned potential PET-MAD, with an electrostatic term of ours, relaxed 925 arrangements of a face on 2 cuts of the crystal, with the inside held, and then 64 whole films. It also relaxed 7 starts made from the forms that like films take at another thickness or strain, in a smaller cell or in a like compound. This film comes from such a start. With steps from PET-MAD, r²SCAN+rVV10 relaxed 7 structures, and this is the lowest that keeps the phase. The others ended +0.14, +0.28, +0.35, +0.67, +0.69 and +0.79 eV from it. No larger cell was searched, and no other phase unless this film or a like one fell into it. Its cations were cut only as they can be in the face's smallest cell. Every atom was free, with no symmetry. The other functionals' values are single points on that structure and on its crystal's. By our own marks, a film keeps its phase if at most a twentieth of its middle layers' bonds break, as few are new, and as vectors they lie within 0.35 Å of the crystal's on average. A bond that moves by over 1.2 Å counts as broken.", "known_errors": ["r²SCAN+rVV10's adsorption energies of water, with no vibrations, against 10 heats measured on oxides' powders: 39% off on average (our mark is 25%), and 10 are too large in size; the changes between them are 59% off (mark 50%), and 26 of 33 go the right way. This missed our marks.", "r²SCAN+rVV10's adsorption energies of water and ammonia, with no vibrations, against 6 from thermal desorption off single faces of TiO2 and MgO: 24% off on average (our mark is 25%), and 5 are too large in size; the changes between them are 40% off (mark 50%), and 6 of 6 go the right way. This met our marks.", "r²SCAN+rVV10's surface energies with water, against 7 measured on powders: 62% off on average (our mark is 25%), and 0 are too large in size; the changes between them are 92% off (mark 50%), and 13 of 17 go the right way. This missed our marks.", "The crystals' ionisation energies in HSE06, one-shot or self-consistent, against 9 from photoemission on oxides and GaN: 7% off on average (our mark is 10%), and 3 are too large in size; the changes between them are 71% off (mark 50%), and 24 of 27 go the right way. This missed our marks.", "A search with twice the effort, from another seed, found a lower form, by over 0.02 J/m², in 3 of 34 films with an ending or moved ions that keep their phase. The largest gain was 0.09 J/m², or 8% of their mean surface energy.", "The records give the forms so found, but a film with no such start may have missed as much.", "With hydrogen on the faces, the levels depend on which of several nearly tied arrangements is lowest. In 33 of our first 94 watered films with several forms, those within 0.1 eV of each other differed by over 0.5 eV in the vacuum's step, and by up to 1.9 eV, or 30% of an ionisation energy.", "In PBEsol, Quantum ESPRESSO's energies for each area differ from VASP's by 1.1% on average, in 82 of our bare films.", "On average over the 39 of our bare AlN films that had both, one-shot HSE06 differs from self-consistent HSE06 by 0.2% in the energy for each area, +0.12 eV (+1.9%) in the ionisation energy and +0.01 eV (+0.3%) in the gap."], "thickness_at_the_crystal's_density_nm": 1.58, "r²SCAN+rVV10_phase": "Of the 48 bonds that its middle has as cut, it has broken 0, and it has made 0 new. As vectors they lie 0.02 Å from the crystal's. The coordination there is 4.0. So it keeps its phase.", "energies": {"about": "The film's energy over that of its crystal and the gases, for the area of its two faces, so it's their mean. The cell takes up 4 H2O, as free molecules at 0 K.", "surface_energy_J_per_m2": {"r²SCAN+rVV10": -1.077, "r²SCAN": -1.15, "PBEsol": -1.055, "LDA": -1.237, "one-shot HSE06": -0.997}, "the_compound's_usual_phase": "wurtzite (P6₃mc)", "the_film's_energy_over_that_phase's_crystal_and_the_gases_meV_per_cation": {"r²SCAN+rVV10": -111.4, "r²SCAN": -131.7, "PBEsol": -102.4, "LDA": -129.0, "one-shot HSE06": -102.7}, "its_own_crystal's_part_of_that_meV_per_cation": {"r²SCAN+rVV10": 71.5, "r²SCAN": 63.7, "PBEsol": 76.8, "LDA": 81.2, "one-shot HSE06": 66.6}, "coverage": "6.12 × (H2O taken up) per nm²", "energy_of_the_change_from_the_bare_film_eV": {"for": "each (H2O taken up)", "r²SCAN+rVV10": -3.073, "r²SCAN": -2.966, "PBEsol": -2.803, "LDA": -3.076, "one-shot HSE06": -2.718, "methods_agree_on_the_sign": "yes"}}, "r²SCAN+rVV10_stress": {"about": "The film's stress beyond its crystal's, as the mean of its two faces. It's positive where a face would shrink, and x is along the cell's first axis.", "surface_stress_N_per_m": {"xx": 0.89, "yy": 4.82, "xy": -0.45}}, "levels_eV": {"the_top's_vacuum_over_the_bottom's": {"r²SCAN+rVV10": 0.0, "r²SCAN": 0.0, "PBEsol": 0.0, "LDA": 0.0}, "about_the_edges": "Against the vacuum beside each face. The film's own edges are its last filled and first empty levels, wherever in the film they lie. The crystal's edges are those of the bulk, placed by the mean potential at the middle layers' cations, so they leave out surface states and confinement.", "the_film's_own_edges": {"r²SCAN+rVV10": {"top": {"ionisation_energy": 5.71, "electron_affinity": 1.2}, "bottom": {"ionisation_energy": 5.71, "electron_affinity": 1.2}, "gap": 4.51}, "one-shot HSE06": {"top": {"ionisation_energy": 6.29, "electron_affinity": 1.1}, "bottom": {"ionisation_energy": 6.29, "electron_affinity": 1.1}, "gap": 5.18}}, "the_crystal's_edges": {"r²SCAN+rVV10": {"top": {"ionisation_energy": 5.58, "electron_affinity": 1.08}, "bottom": {"ionisation_energy": 5.58, "electron_affinity": 1.08}, "gap": 4.5}, "one-shot HSE06": {"top": {"ionisation_energy": 6.15, "electron_affinity": 0.94}, "bottom": {"ionisation_energy": 6.14, "electron_affinity": 0.94}, "gap": 5.2}}, "change_in_the_crystal's_ionisation_energy_from_the_bare_film_as_the_faces'_mean": {"r²SCAN+rVV10": -0.64, "one-shot HSE06": -0.64, "methods_agree_on_the_sign": "yes"}}, "r²SCAN+rVV10_structure": {"about": "Coordinations are Hoppe's effective ones, with their weighted bond lengths. An anion's charge is Bader's, with its hydrogens'. A face's anions are those down to 1.2 Å under its outer layer of cations.", "space_group_within_0.05_A": "P1", "its_cut_leaves_two_like_faces": true, "the_crystal": {"coordination": 4.0, "bond_A": 1.882, "bader_charge_e": 2.42, "anions": ["8 N on 4 cations at 1.88 Å, -2.42 e"]}, "layers_of_cations_from_the_top": {"coordination": [3.9, 4.0, 4.0, 4.0, 4.0, 3.9], "bond_A": [1.853, 1.894, 1.885, 1.884, 1.894, 1.853], "bader_charge_e": [2.43, 2.41, 2.42, 2.42, 2.41, 2.43]}, "each_face's_anions_and_any_foreign_ones_inside": {"top": ["2 N on 4 cations at 1.91 Å, -2.41 e", "2 NH2 on 2 cations at 1.94 Å, -0.82 e", "2 O on 2 cations at 1.73 Å, -1.64 e"], "bottom": ["2 N on 4 cations at 1.91 Å, -2.41 e", "2 NH2 on 2 cations at 1.94 Å, -0.82 e", "2 O on 2 cations at 1.73 Å, -1.64 e"]}, "cell_A": [[6.194, 0.0, 0.0], [0.0, 5.274, 0.0], [0.0, 0.0, 32.7]], "fractional_positions": {"H": "0.0031 0.2684 0.7858; 0.0304 0.0072 0.7605; 0.6543 0.7267 0.7474; 0.9200 0.6878 0.7377; 0.6699 0.1873 0.2623; 0.4042 0.2262 0.2526; 0.7802 0.5066 0.2395; 0.7529 0.7679 0.2142", "N": "0.0052 0.1971 0.7569; 0.7655 0.6515 0.7278; 0.2480 0.1584 0.6758; 0.7516 0.1585 0.6751; 0.4977 0.6598 0.6510; 0.9986 0.6619 0.6499; 0.4989 0.2808 0.5924; 0.9991 0.2810 0.5920; 0.7478 0.7818 0.5698; 0.2492 0.7815 0.5697; 0.2488 0.1565 0.5110; 0.7484 0.1567 0.5109; 0.9987 0.6566 0.4891; 0.4985 0.6566 0.4889; 0.9990 0.2814 0.4303; 0.4977 0.2816 0.4301; 0.7491 0.7808 0.4080; 0.2486 0.7805 0.4077; 0.7484 0.1616 0.3501; 0.2475 0.1595 0.3490; 0.5014 0.6582 0.3249; 0.9979 0.6580 0.3242; 0.5154 0.1510 0.2722; 0.7550 0.6966 0.2431", "O": "0.5001 0.2177 0.7521; 0.2303 0.6443 0.7250; 0.9801 0.1439 0.2750; 0.2499 0.7171 0.2479", "Al": "0.7403 0.2861 0.7293; 0.2640 0.3160 0.7292; 0.2471 0.7903 0.6768; 0.7492 0.7945 0.6734; 0.4976 0.2917 0.6504; 0.0016 0.2951 0.6501; 0.4981 0.6463 0.5930; 0.9988 0.6466 0.5925; 0.2490 0.1436 0.5693; 0.7488 0.1442 0.5692; 0.2489 0.7937 0.5116; 0.7483 0.7937 0.5116; 0.9988 0.2936 0.4884; 0.4983 0.2937 0.4883; 0.9988 0.6435 0.4308; 0.4987 0.6440 0.4307; 0.7488 0.1464 0.4075; 0.2478 0.1461 0.4070; 0.7515 0.7948 0.3499; 0.2474 0.7914 0.3497; 0.4990 0.2941 0.3266; 0.9969 0.2899 0.3232; 0.0138 0.8156 0.2708; 0.4901 0.7856 0.2707"}}, "notes_on_the_results": {"doubts": ["It lies on another cut of the crystal than the one that breaks the fewest bonds, on which it ended higher or left its phase. Its cut leaves part of a rumpled layer on each face, so each of its layers here joins parts of two. Like films may lie on either cut, and a difference between them can be mainly due to that.", "The bare film that its change counts from lies on another cut of the crystal, so that change includes rearranging the film from one cut to the other."]}, "run_times": ["a crystal's r²SCAN+rVV10 relaxation in VASP, with steps from PET-MAD (8 atoms): 309 s on 16 vCPUs (AMD EPYC).", "a search of the faces with the learned potential PET-MAD, 7 runs (24 to 60 atoms): 90 to 428 s each on 16 vCPUs (AMD EPYC, Intel Xeon).", "a film's r²SCAN+rVV10 relaxation in VASP, with steps from PET-MAD, 8 runs (24 to 60 atoms): 331 to 746 s each on 16 vCPUs (AMD EPYC, Intel Xeon).", "relaxations with the learned potential PET-MAD, 5 runs (24 to 60 atoms): 21 to 43 s each on 8 vCPUs (AMD EPYC, Intel Xeon).", "a film's single points in VASP, in r²SCAN+rVV10, r²SCAN, PBEsol and the LDA, with Bader's charges by critic2, 2 runs (24 to 60 atoms): 216 to 1,278 s each on 16 vCPUs (AMD EPYC, Intel Xeon).", "a film's one-shot HSE06 single point in VASP, after one in r²SCAN+rVV10, 2 runs (24 to 60 atoms): 147 to 784 s each on 16 vCPUs (AMD EPYC).", "a crystal's single points in VASP, in r²SCAN+rVV10, r²SCAN, PBEsol and the LDA, with Bader's charges by critic2, 3 runs (4 to 16 atoms): 163 to 229 s each on 8 vCPUs (AMD EPYC).", "a crystal's one-shot HSE06 single point in VASP, after one in r²SCAN+rVV10, 2 runs (8 to 16 atoms): 72 to 77 s each on 16 vCPUs (Intel Xeon).", "a crystal's single points in VASP, in r²SCAN+rVV10, r²SCAN, PBEsol and the LDA, with Bader's charges by critic2 (8 atoms): 190 s on 16 vCPUs (AMD EPYC).", "a crystal's r²SCAN+rVV10 relaxation in VASP, with steps from PET-MAD (4 atoms): 162 s on 8 vCPUs (AMD EPYC).", "a crystal's one-shot HSE06 single point in VASP, after one in r²SCAN+rVV10, 2 runs (4 to 8 atoms): 73 to 108 s each on 8 vCPUs (AMD EPYC).", "a film's HSE06 single point in VASP, after one in r²SCAN+rVV10 (24 atoms): 847 s on 32 vCPUs (AMD EPYC).", "a crystal's HSE06 single point in VASP, after one in r²SCAN+rVV10 (8 atoms): 213 s on 32 vCPUs (AMD EPYC).", "a molecule's r²SCAN+rVV10 relaxation in VASP, and its single points in the other functionals (3 atoms): 457 s on 16 vCPUs (AMD EPYC)."]}